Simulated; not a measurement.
{"formula": "SrCoSbO5", "space_group": "C2/c", "property": "electronic permittivity and Born charges", "method": {"name": "HSE06 perturbation theory, with the ions held, on the structure from r²SCAN+U (U = 2.3 eV on Co), in its magnetic order", "program": "dft", "known_error": "In our tests of HSE06 on 15 magnetic insulators, beside four in which it gave no value or didn't finish, the electronic permittivity was typically 6% from the measured one, and no crystal's mean error was much over 10%, except in two compounds of Eu, whose values were 20 and 51% too high."}, "notes": ["The indices and the reflectance, at normal incidence, hold well below the gap and above the vibrations, and the polarisability is by Clausius and Mossotti's relation. A single permittivity is a mean over directions, and the single index and the reflectance follow from the mean electronic permittivity. The principal indices are listed lowest first, and the birefringence is their spread.", "Tensors have x along a and y in the plane of a and b, and a Born tensor is that of the atom at its site's listed position, with a row for each direction of the field. An element's sites are numbered in the structure's order.", "The structure's stability wasn't tested in HSE06.", "The values leave out spin–orbit coupling.", "The remaining notes are on the crystal's structure and ground state.", "In our tests on oxides, the gap in r²SCAN with a U missed measured ones by 0.5 eV on average, and was about as often too wide as too narrow.", "r²SCAN+U can choose the wrong magnetic order, or give one to a crystal that really has none."], "structure": {"cell": {"a": 6.695, "b": 9.399, "c": 7.34, "beta": 111.77}, "sites": [["Sr", "4e", 0, 0.334, 0.25], ["Co", "4e", 0, 0.6823, 0.25], ["Sb", "4a", 0, 0, 0], ["O", "4e", 0, 0.0721, 0.25], ["O", "8f", 0.0955, 0.1951, 0.5988], ["O", "8f", 0.1908, 0.4426, 0.9256]], "relaxed_in": "r²SCAN+U (U = 2.3 eV on Co)", "starting_structure": "a calculated one from the Alexandria database"}, "values": {"electronic_permittivity": 4.09, "refractive_index": 2.02, "principal_refractive_indices": [1.932, 2.033, 2.102], "birefringence": 0.17, "reflectance_below_the_gap": 0.115, "electronic_polarisability_Å3_per_formula_unit": 13.0, "electronic_permittivity_tensor": [[3.96, 0, 0.2], [0, 4.42, 0], [0.2, 0, 3.91]], "born_charges_e": [{"site": "Sr", "mean": 2.53, "tensor": [[2.57, 0, 0.09], [0, 2.75, 0], [-0.02, 0, 2.28]]}, {"site": "Co", "mean": 3.21, "tensor": [[3.14, 0, 0.6], [0, 3.64, 0], [-0.05, 0, 2.84]]}, {"site": "Sb", "mean": 5.56, "tensor": [[5.46, 0.93, -0.25], [1.04, 5.61, -0.25], [1.04, -0.02, 5.61]]}, {"site": "O1", "mean": -2.29, "tensor": [[-1.77, 0, 0.71], [0, -2.09, 0], [0.44, 0, -3.0]]}, {"site": "O2", "mean": -2.24, "tensor": [[-2.09, 0.56, 0.3], [0.54, -2.66, -0.78], [0.08, -0.63, -1.96]]}, {"site": "O3", "mean": -2.27, "tensor": [[-2.62, -0.91, -0.88], [-0.74, -2.29, -0.5], [-0.79, -0.47, -1.9]]}]}, "ground_state": {"method": "r²SCAN+U", "program": "dft", "energy_above_hull_meV_per_atom": 57, "magnetic_order": "antiferromagnetic"}, "run_times": {"this_property": ["HSE06 single point (32 atoms, 12 k-points, spin-polarised): 10 min on 16 vCPUs (AMD EPYC).", "HSE06 DFPT permittivity and Born charges with their ground state (32 atoms, 12 k-points, further k-points of its own for the field's response, spin-polarised): 6.6 min on 32 vCPUs (AMD EPYC).", "Together these used 6.2 vCPU-hours."]}}